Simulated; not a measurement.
{"title": "Selective deposition: binding and first reactions of BCl₃ [boron trichloride] on Si(100)-(2×1), with one H on each dimer atom", "notation": "A star marks what is bound to the surface.", "series": [{"series": "Selective deposition: BCl₃ [boron trichloride] on each surface", "what_changes": "the surface"}, {"series": "Selective deposition: each precursor on Si(100)-(2×1), with one H on each dimer atom", "what_changes": "the precursor"}], "method": {"slab": "The slab was cut from the bulk crystal, with 7 atomic layers and an H-capped back. The lowest 2 layers and their H are held. For this record DFT relaxed all but the 32 held atoms of the slab's 80 (Si₅₆H₂₄), in a periodic cell of 10.87 by 10.87 Å at 90° (1.18 nm²) that is 27.5 Å high.", "dft": "Plane-wave PAW DFT, with a cutoff of 510 eV (around which the plane waves fade out), a 2×2 mesh of k-points shifted from Γ by 0.5 and 0.5 of a step, Gaussian smearing of 0.01 eV and a dipole correction. Each gas is one molecule in a box, at the same cutoff. Structures were converged on r²SCAN+rVV10's own forces, to 0.03 eV/Å unless a doubt says otherwise, by our optimiser, in which a learned potential only chooses the next point. Each energy is then a single point with a search for lower electronic states, magnetic ones included. The values in HSE06-D3(BJ), optB88-vdW, rev-vdW-DF2 and ωB97M-V are such single points on r²SCAN+rVV10's structures, and not those methods' own minima or saddles.", "search_for_poses": "Poses of the whole molecule were proposed by the learned potential PET-MAD-S 1.6.0 and another learned potential, from 208 starts and by brief heating. DFT relaxed 6 of the lowest. The bound state is the lowest that stayed whole, of those and of the reactions' own starts, and a lower one may exist.", "search_for_reactions": "The sorts of reaction were chosen by rule, from the molecule's groups and the face's sites. Each was searched with the potential PET-MAD (PET-MAD-S 1.6, learned from r²SCAN without spin), with D3(BJ) added, from many docked starts at a few sites of each kind and from the lowest poses, by climbing from half-made bonds and by driving them. A second search with a learned potential proposed further paths. DFT followed the likeliest paths of the likeliest sorts, going by their tops and by how firmly their products are held. A product is its own path's, and a lower one may lie at another site. A saddle has a negative curvature in DFT, and was followed down on both sides. No barrier was searched for between the gas, the bound state and a path's own start. A lower path, or another reaction altogether, may exist.", "warnings": "The optimiser's points go through the program's interface for dynamics, which can warn of a trajectory's energy whenever the search jumps to an unrelated structure. A real change of electronic state at a given structure shows against its single point, and is then listed as a doubt.", "states": "All of these are r²SCAN+rVV10's, unless a key names another method. An atom's number is its place in the cell, and a bonded neighbour is any atom within about 1.3 times the sum of the covalent radii, which at a saddle can be a mere contact. Energies count from the surface before the step, with any arriving gas far away. An imaginary wavenumber is from DFT's curvature along a direction that the optimiser's model gave, so its size is a lower limit. Bader's charges are left out where their basins were doubtful, and on a slab with covalent bonds between like atoms, where their signs can mislead. Löwdin's are on another scale, and are too positive by the electrons that their orbitals miss, as their mean shows. A slab's gap and edges are those of the whole thin slab at its k-points, surface states and underside included, so they aren't the material's own. Those points omit Γ, so they can overstate even the slab's gap, and serve only to compare states. Where a molecule has no bound empty level, its LUMO is a state of its box. The dipole is the whole cell's, and is positive where its positive end is on top. Lists of vibrations hold the other atoms still, and so can give a smaller imaginary one. Positions are those of the molecule and the atoms that hold it, with the vacuum along +z."}, "known_errors": ["This method's transition states missed our check against measurements: r²SCAN+rVV10 put 18 of 19, mostly of small molecules on silicon and metals, lower against the gas than experiments do, and was off by 0.38 eV on average (76% of their mean size, or 3.7 decades in a rate at 250 °C), and rev-vdW-DF2 by 0.30 eV (59%). A second check judged r²SCAN+rVV10's mean errors by pass marks that we fixed beforehand. Its measurements are mostly of small molecules, and its desorptions mostly of weakly bound ones, near 200 K. The 55 free-energy barriers to desorption from metals were 22% off, mostly too high, which passes, but is no better than guessing one value for all (rev-vdW-DF2 was 30% off, mostly too low, and misses). Without Au and Ag r²SCAN+rVV10's error is 32%, which would miss. The 31 on bare oxides and graphite were 18% off, which passes (rev-vdW-DF2 was 29% off, and misses). The 20 prefactors of desorption were 1.5 decades off, mostly too high, which only just passes, but is no better than guessing one value for all. The 16 free-energy barriers to a first reaction on metals were 26% off, mostly too low, which misses (rev-vdW-DF2 was 26% off, mostly too low, and misses). The 14 free-energy barriers to a layer's decomposition on metals were 51% off, mostly too high, which misses, and is no better than guessing one value for all (rev-vdW-DF2 was 50% off, and misses). The worst was four times too high, in a perfect layer that left its fragments no free site, and 3 more layers gave no value. The 10 chances that a precursor reacts at a collision were 4.2 decades off, too high in 8, which misses, and is no better than guessing one value for all (rev-vdW-DF2 was 4.0 decades off, too high in 8, and misses). About half of those references are our estimates from the dose that saturates a face, whereas the calculation is for its best site. The 12 chances that H₂ or CH₄ reacts at a collision with a metal were 1.6 decades off, too high in 12, which passes (rev-vdW-DF2 was 1.0 decades off, too high in 10, and passes). The 43 full layers' densities were 27% off, which misses. On metals the outcome was right for 42 of 43 molecules that react on heating, and 18 of 27 that leave whole, which misses. Another 5 of its slowest cases hadn't ended. No rate was checked for a precursor of Mo, Ru or Hf, on a native oxide, or for any precursor on a layer.", "In r²SCAN+rVV10, 39 bound states moved by 0.02 eV on average (1% of the binding), and by 0.2 eV at most. The tops of 34 fastest reactions moved by 0.11 eV (11% of the barrier): four were lower by 0.1 to 0.5 eV, and three were higher, the worst by 0.8 and 1.2 eV. Once a slower reaction's top fell by 0.5 eV, which made it the fastest. Both searches share their potentials and their rules for sites, so they can miss the same path.", "Outside the rates, energies are electronic ones, extrapolated to no smearing, with no zero-point, thermal or entropy terms and no spin–orbit coupling. They hold for this slab and coverage, and the slab's size wasn't varied for this case.", "The face is one ideal slab, without steps, defects or impurities other than any that its description names, and it carries one such molecule in each cell.", "These are calculated steps on ideal slabs, and no forecast of whether or where a film grows, even where the methods agree. A rule that we built on such steps called 22 of 50 published cases of selective deposition rightly (44%), where always saying “no selectivity” gets 25.", "Our H-terminated Si(100) is taken to keep all its H, but a dimer's loss of H₂ costs only 2.2 eV on average in r²SCAN+rVV10. So a hot face has some bare dimers, whose reactions are left out, and can outweigh those that are given."], "doubts": ["This is the flat monohydride, whereas a wafer that was last cleaned in HF is rougher and richer in H."], "binding": {"value": {"quantity": "adsorption energy, which is negative where it binds. With its sign turned it's the barrier to desorption, if none lies in the way of adsorption", "eV": {"r²SCAN+rVV10": -0.26, "HSE06-D3(BJ)": -0.36, "optB88-vdW": -0.36, "rev-vdW-DF2": -0.26, "ωB97M-V": -0.32}, "agreement": "The slab's 5 methods with dispersion agree on the sign, and span 0.10 eV, or 38% of r²SCAN+rVV10's value."}, "relaxed_poses_above_the_lowest_in_r²SCAN+rVV10_eV": "0.00, 0.00, 0.00, 0.00, 0.00, 0.08 (it reacted). These are the relaxations' own energies, before any search for a lower magnetic state.", "held_by": "no bond or hydrogen bond, going by distances", "shortest_distances_Å": {"its B to the face's H": 2.55}, "states": {"the surface alone": {"bonded_neighbours_Å": {"H77": "Si53 1.49"}, "loewdin_charges_e": {"H77": -0.04, "mean of all atoms": 0.04}, "gap_eV": {"r²SCAN+rVV10": 1.69, "HSE06-D3(BJ)": 2.12}, "band_edges_from_the_vacuum_eV": {"r²SCAN+rVV10": {"highest_filled": -5.24, "lowest_empty": -3.56}, "HSE06-D3(BJ)": {"highest_filled": -5.49, "lowest_empty": -3.37}}, "dipole_e_Å": 0.04}, "the free molecule": {"bonded_neighbours_Å": {"B81": "Cl82 1.74, Cl83 1.74, Cl84 1.74", "Cl82": "B81 1.74", "Cl83": "B81 1.74"}, "loewdin_charges_e": {"B81": 0.2, "Cl82": 0.01, "Cl83": 0.01, "mean of all atoms": 0.06}, "homo_lumo_gap_eV": {"r²SCAN+rVV10": 5.6, "HSE06-D3(BJ)": 6.52}}, "the bound molecule": {"bonded_neighbours_Å": {"H77": "Si53 1.49", "B81": "Cl83 1.74, Cl82 1.74, Cl84 1.74", "Cl82": "B81 1.74", "Cl83": "B81 1.74"}, "loewdin_charges_e": {"H77": -0.07, "B81": 0.18, "Cl82": 0.01, "Cl83": 0.02, "mean of all atoms": 0.04}, "gap_eV": {"r²SCAN+rVV10": 1.68, "HSE06-D3(BJ)": 2.11}, "dipole_e_Å": 0.03}}, "vibrations": {"method": "r²SCAN+rVV10, harmonic, with imaginary wavenumbers written as negative", "moving_atoms": "BCl3", "zero_point_energy_less_the_reactants_eV": 0.01, "wavenumbers_per_cm": [946, 938, 466, 430, 254, 254, 55, 44, 37, 34, 24, 8]}, "positions_Å": "Si53 7.65 5.95 14.92; H77 8.08 5.61 16.31; B81 7.75 4.23 18.42; Cl82 6.12 4.83 18.58; Cl83 9.08 5.10 19.14; Cl84 8.06 2.72 17.60"}, "reactions": [{"sort": "a swap of its Cl for the hydrogen of the face's Si–H", "equation": "Si–H* + BCl₃ → Si–Cl* + BHCl₂", "reacting_bonds": {"where_the_path's_search_began": "at a SiH bonded to three Si", "bonds_to_form": ["Si55–Cl83", "B81–H79"], "bonds_to_break": ["Si55–H79"], "bonds_free_to_break_or_stay": ["B81–Cl83"]}, "outcome": "One saddle was found on the path.", "values": [{"quantity": "barrier, from the bound molecule to the highest saddle", "eV": {"r²SCAN+rVV10": 0.61, "HSE06-D3(BJ)": 0.54, "optB88-vdW": 0.57, "rev-vdW-DF2": 0.54, "ωB97M-V": 0.68}, "agreement": "The slab's 5 methods with dispersion span 0.14 eV, or 23% of r²SCAN+rVV10's value."}, {"quantity": "energy of the highest saddle, from the reactants apart", "eV": {"r²SCAN+rVV10": 0.35, "HSE06-D3(BJ)": 0.19, "optB88-vdW": 0.2, "rev-vdW-DF2": 0.28, "ωB97M-V": 0.36}, "agreement": "The slab's 5 methods with dispersion agree on the sign, and span 0.17 eV, or 49% of r²SCAN+rVV10's value."}, {"quantity": "reaction energy with all the products on the surface, from the reactants apart", "eV": {"r²SCAN+rVV10": -0.3, "HSE06-D3(BJ)": -0.45, "optB88-vdW": -0.42, "rev-vdW-DF2": -0.29, "ωB97M-V": -0.41}, "agreement": "The slab's 5 methods with dispersion agree on the sign, and span 0.16 eV, or 53% of r²SCAN+rVV10's value."}, {"quantity": "reaction energy with the by-product in the gas, from the reactants apart", "eV": {"r²SCAN+rVV10": -0.21, "HSE06-D3(BJ)": -0.27, "optB88-vdW": -0.27, "rev-vdW-DF2": -0.22, "ωB97M-V": -0.26}, "agreement": "The slab's 5 methods with dispersion agree on the sign, and span 0.06 eV, or 29% of r²SCAN+rVV10's value."}, {"quantity": "desorption energy of the by-product, which includes the surface's relaxation afterwards, with no barrier searched for", "eV": {"r²SCAN+rVV10": 0.09, "HSE06-D3(BJ)": 0.18, "optB88-vdW": 0.16, "rev-vdW-DF2": 0.07, "ωB97M-V": 0.16}, "agreement": "The slab's 5 methods with dispersion agree on the sign, and span 0.11 eV, about a value near zero."}], "states": [{"state": "the path's start", "is": "a minimum", "energy_eV": -0.26, "lengths_Å": {"Si55–Cl83": 4.54, "B81–H79": 2.49, "Si55–H79": 1.49, "B81–Cl83": 1.74}, "bonded_neighbours_Å": {"Si55": "H79 1.49, Si42 2.35, Si47 2.35, Si54 2.40", "H79": "Si55 1.49", "B81": "Cl83 1.74, Cl84 1.74, Cl82 1.74", "Cl83": "B81 1.74"}, "loewdin_charges_e": {"Si55": 0.16, "H79": -0.07, "B81": 0.18, "Cl83": 0.02, "mean of all atoms": 0.04}, "gap_eV": {"r²SCAN+rVV10": 1.68, "HSE06-D3(BJ)": 2.12}, "dipole_e_Å": 0.03}, {"state": "the saddle", "is": "a saddle", "energy_eV": 0.35, "lengths_Å": {"Si55–Cl83": 2.67, "B81–H79": 1.28, "Si55–H79": 1.73, "B81–Cl83": 1.89}, "angles_deg": {"H79–Si55–Cl83": 65, "B81–Cl83–Si55": 69, "Si55–H79–B81": 123, "Cl83–B81–H79": 103}, "imaginary_wavenumber_per_cm": 150, "bonded_neighbours_Å": {"Si55": "H79 1.73, Si42 2.34, Si47 2.35, Si54 2.44, Cl83 2.67", "H79": "B81 1.28, Si55 1.73", "B81": "H79 1.28, Cl84 1.80, Cl82 1.80, Cl83 1.89", "Cl83": "B81 1.89, Si55 2.67"}, "loewdin_charges_e": {"Si55": 0.36, "H79": 0.0, "B81": 0.04, "Cl83": -0.09, "mean of all atoms": 0.04}, "gap_eV": {"r²SCAN+rVV10": 1.55, "HSE06-D3(BJ)": 2.0}, "dipole_e_Å": -0.36}, {"state": "the path's end", "is": "a minimum", "energy_eV": -0.3, "lengths_Å": {"Si55–Cl83": 2.1, "B81–H79": 1.19, "Si55–H79": 2.99, "B81–Cl83": 2.74}, "bonded_neighbours_Å": {"Si55": "Cl83 2.10, Si47 2.36, Si42 2.37, Si54 2.39", "H79": "B81 1.19", "B81": "H79 1.19, Cl84 1.75, Cl82 1.75", "Cl83": "Si55 2.10"}, "loewdin_charges_e": {"Si55": 0.35, "H79": 0.01, "B81": 0.07, "Cl83": -0.19, "mean of all atoms": 0.04}, "gap_eV": {"r²SCAN+rVV10": 1.66, "HSE06-D3(BJ)": 2.1}, "dipole_e_Å": -0.25}, {"state": "the surface after the step", "is": "a minimum", "lengths_Å": {"Si55–Cl83": 2.08}, "bonded_neighbours_Å": {"Si55": "Cl83 2.08, Si47 2.35, Si42 2.35, Si54 2.41", "Cl83": "Si55 2.08"}, "loewdin_charges_e": {"Si55": 0.37, "Cl83": -0.25, "mean of all atoms": 0.04}, "gap_eV": {"r²SCAN+rVV10": 1.67, "HSE06-D3(BJ)": 2.1}, "band_edges_from_the_vacuum_eV": {"r²SCAN+rVV10": {"highest_filled": -5.45, "lowest_empty": -3.78}, "HSE06-D3(BJ)": {"highest_filled": -5.7, "lowest_empty": -3.61}}, "dipole_e_Å": -0.1}, {"state": "the leaving gas", "is": "a molecule of BHCl₂", "lengths_Å": {"B81–H79": 1.18}, "bonded_neighbours_Å": {"H79": "B81 1.18", "B81": "H79 1.18, Cl82 1.74, Cl84 1.74"}, "loewdin_charges_e": {"H79": 0.07, "B81": 0.14, "mean of all atoms": 0.06}, "homo_lumo_gap_eV": {"r²SCAN+rVV10": 5.75, "HSE06-D3(BJ)": 6.67}}], "vibrations_at_its_top": {"method": "r²SCAN+rVV10, harmonic, with imaginary wavenumbers written as negative", "moving_atoms": "HBCl3Si", "zero_point_energy_less_the_reactants_eV": 0.04, "wavenumbers_per_cm": [1996, 1277, 892, 789, 689, 562, 377, 348, 317, 261, 224, 222, 92, 85, 56, 53, 8, -142]}, "positions_Å": {"the saddle": "Si42 6.84 9.41 13.71; Si47 9.61 12.18 13.70; Si54 10.39 8.64 14.93; Si55 8.66 10.36 14.83; H79 7.59 11.46 15.63; B81 7.45 11.50 16.90; Cl82 5.74 11.03 17.21; Cl83 8.67 10.19 17.50; Cl84 7.95 13.17 17.37", "the surface after the step": "Si42 6.86 9.43 13.71; Si47 9.59 12.16 13.71; Si54 10.37 8.66 14.94; Si55 8.66 10.36 14.91; Cl83 8.11 10.91 16.84"}}, {"sort": "a reaction in which the face's Si–Si bond parts", "equation": "BCl₃ → BCl₂* + Cl*", "reacting_bonds": {"where_the_path's_search_began": "as in a pose that reacted while it was relaxed", "bonds_to_form": ["B81–Si54", "Cl84–Si55"], "bonds_to_break": ["Si54–Si55"], "bonds_free_to_break_or_stay": ["B81–Cl84"]}, "outcome": "One saddle was found on the path. The product has a lower form, which a learned potential found and DFT relaxed, and the way to it wasn't calculated. The reaction energy is that form's.", "values": [{"quantity": "barrier, from the bound molecule to the highest saddle", "eV": {"r²SCAN+rVV10": 1.9, "HSE06-D3(BJ)": 1.83, "optB88-vdW": 1.75, "rev-vdW-DF2": 1.72, "ωB97M-V": 2.01}, "agreement": "The slab's 5 methods with dispersion span 0.29 eV, or 15% of r²SCAN+rVV10's value."}, {"quantity": "energy of the highest saddle, from the reactants apart", "eV": {"r²SCAN+rVV10": 1.64, "HSE06-D3(BJ)": 1.47, "optB88-vdW": 1.39, "rev-vdW-DF2": 1.46, "ωB97M-V": 1.68}, "agreement": "The slab's 5 methods with dispersion agree on the sign, and span 0.29 eV, or 18% of r²SCAN+rVV10's value."}, {"quantity": "reaction energy with all the products on the surface, from the reactants apart", "eV": {"r²SCAN+rVV10": -0.18, "HSE06-D3(BJ)": -0.3, "optB88-vdW": -0.34, "rev-vdW-DF2": -0.17, "ωB97M-V": -0.31}, "agreement": "The slab's 5 methods with dispersion agree on the sign, and span 0.17 eV, or 94% of r²SCAN+rVV10's value."}], "notes": ["HSE06-D3(BJ)'s values are less sure, since the program warned of the saddle (dispersion reference change)."], "states": [{"state": "the saddle", "is": "a saddle", "energy_eV": 1.64, "lengths_Å": {"B81–Si54": 2.94, "Cl84–Si55": 2.18, "Si54–Si55": 2.79, "B81–Cl84": 2.58}, "angles_deg": {"Si55–Si54–B81": 90, "Cl84–B81–Si54": 72, "Si54–Si55–Cl84": 81, "B81–Cl84–Si55": 117}, "imaginary_wavenumber_per_cm": 171, "bonded_neighbours_Å": {"Si54": "H78 1.85, Si45 2.33, Si46 2.33, Si55 2.79", "Si55": "H79 1.52, Cl84 2.18, Si47 2.35, Si42 2.35, Si54 2.79", "B81": "H78 1.24, Cl82 1.73, Cl83 1.74", "Cl84": "Si55 2.18"}, "loewdin_charges_e": {"Si54": 0.13, "Si55": 0.4, "B81": 0.13, "Cl84": -0.2, "mean of all atoms": 0.04}, "gap_eV": {"r²SCAN+rVV10": 1.4, "HSE06-D3(BJ)": 1.82}, "dipole_e_Å": -0.09, "other_bonds_since_the_reactants": "H78–B81 formed, and Si54–H78 parted"}, {"state": "the settled product", "bonded_neighbours_Å": {"Si54": "H78 1.51, B81 2.01, Si45 2.36, Si46 2.36", "Si55": "H79 1.49, Cl84 2.09, Si47 2.34, Si42 2.34", "B81": "Cl83 1.75, Cl82 1.75, Si54 2.01", "Cl84": "Si55 2.09"}, "loewdin_charges_e": {"Si54": 0.25, "Si55": 0.48, "B81": 0.0, "Cl84": -0.23, "mean of all atoms": 0.04}, "gap_eV": {"r²SCAN+rVV10": 1.73, "HSE06-D3(BJ)": 2.16}, "dipole_e_Å": -0.14}]}, {"sort": "scission of its B–Cl bond", "equation": "BCl₃ → BCl₂* + Cl*, opening one of the face's Si–Si bonds", "reacting_bonds": {"where_the_path's_search_began": "with the molecule's B brought to a SiH bonded to three Si, and its Cl to a SiH bonded to three Si, across the bond between those", "bonds_to_form": ["B81–Si54", "Cl84–Si55"], "bonds_to_break": ["B81–Cl84", "Si54–Si55"]}, "outcome": "One saddle was found on the path. The product has a lower form, which a learned potential found and DFT relaxed, and the way to it wasn't calculated. The reaction energy is that form's.", "values": [{"quantity": "barrier, from the bound molecule to the highest saddle", "eV": {"r²SCAN+rVV10": 1.9, "HSE06-D3(BJ)": 1.83, "optB88-vdW": 1.75, "rev-vdW-DF2": 1.72, "ωB97M-V": 2.01}, "agreement": "The slab's 5 methods with dispersion span 0.29 eV, or 15% of r²SCAN+rVV10's value."}, {"quantity": "energy of the highest saddle, from the reactants apart", "eV": {"r²SCAN+rVV10": 1.64, "HSE06-D3(BJ)": 1.48, "optB88-vdW": 1.39, "rev-vdW-DF2": 1.46, "ωB97M-V": 1.69}, "agreement": "The slab's 5 methods with dispersion agree on the sign, and span 0.30 eV, or 18% of r²SCAN+rVV10's value."}, {"quantity": "reaction energy with all the products on the surface, from the reactants apart", "eV": {"r²SCAN+rVV10": -0.18, "HSE06-D3(BJ)": -0.3, "optB88-vdW": -0.34, "rev-vdW-DF2": -0.17, "ωB97M-V": -0.32}, "agreement": "The slab's 5 methods with dispersion agree on the sign, and span 0.17 eV, or 94% of r²SCAN+rVV10's value."}], "notes": ["Where two minima follow each other on the path, the saddle between them wasn't located. They can differ in conformation or in bonding.", "In the potential, 1 of the 6 paths that were found reached the product with no saddle.", "HSE06-D3(BJ)'s values are less sure, since the program warned of the saddle (dispersion reference change)."], "states": [{"state": "the saddle", "is": "a saddle", "energy_eV": 1.64, "lengths_Å": {"B81–Si54": 2.92, "Cl84–Si55": 2.17, "B81–Cl84": 2.6, "Si54–Si55": 2.79}, "angles_deg": {"Cl84–B81–Si54": 72, "Si55–Si54–B81": 91, "B81–Cl84–Si55": 116, "Si54–Si55–Cl84": 81}, "imaginary_wavenumber_per_cm": 167, "bonded_neighbours_Å": {"Si54": "H78 1.84, Si45 2.33, Si46 2.33, Si55 2.79", "Si55": "H79 1.52, Cl84 2.17, Si47 2.35, Si42 2.35, Si54 2.79", "B81": "H78 1.24, Cl82 1.73, Cl83 1.74", "Cl84": "Si55 2.17"}, "loewdin_charges_e": {"Si54": 0.13, "Si55": 0.4, "B81": 0.13, "Cl84": -0.21, "mean of all atoms": 0.04}, "gap_eV": {"r²SCAN+rVV10": 1.4, "HSE06-D3(BJ)": 1.83}, "dipole_e_Å": -0.08, "other_bonds_since_the_reactants": "H78–B81 formed, and Si54–H78 parted"}, {"state": "the settled product", "bonded_neighbours_Å": {"Si54": "H78 1.51, B81 2.01, Si45 2.36, Si46 2.36", "Si55": "H79 1.49, Cl84 2.09, Si47 2.34, Si42 2.34", "B81": "Cl83 1.75, Cl82 1.75, Si54 2.01", "Cl84": "Si55 2.09"}, "loewdin_charges_e": {"Si54": 0.25, "Si55": 0.48, "B81": 0.0, "Cl84": -0.23, "mean of all atoms": 0.04}, "gap_eV": {"r²SCAN+rVV10": 1.73, "HSE06-D3(BJ)": 2.16}, "dipole_e_Å": -0.14}]}], "other_sorts_that_were_searched": [{"sort": "exchange of its Cl with the face's Si–H", "equation": "Si–H* + BCl₃ → Si–BCl₂* + HCl", "outcome": "The potential ranked it behind those above, so DFT didn't follow it."}], "rates": {"about": "Rates are by transition-state theory, from each named method's energies on r²SCAN+rVV10's structures, with a value for each temperature. The spread is the range of the methods' logarithms. rev-vdW-DF2 and optB88-vdW are close kin, so their agreement shows little. Gases are ideal, with their translation, rigid rotation, symmetry number and spin. Calculated vibrations are r²SCAN+rVV10's harmonic ones, of the whole molecule and of the surface's light atoms that it engages. A small imaginary one counts as real, and any under 50 cm⁻¹ is raised to that. Estimated vibrations come from a rule of ours, which turns a gas's rigid motions into soft vibrations and is fitted to calculated ones, so their prefactors are only typical ones. On 919 calculated states, most of them outside that fit, it misses the free energy's thermal part by 12% on average (about 13-fold in a rate at 280 °C), and by far more with bulky ligands, so it's shifted to match a like calculated state where there is one. Every site is taken to cover 0.2 nm², to match the calculated one, to ignore its neighbours and to trap each molecule that strikes it while it's empty. Desorption follows from that by detailed balance. “At once” marks a constant over kT/h, about 10¹³ s⁻¹, where this theory fails and no spread is given. A reaction's rate is how fast an unreacted site is converted for good, if that were its only reaction. A product can fall back until its by-product leaves, or until a further step uses it up, which is assumed to take a second. Only the time that a site spends unreacted is counted, so a rate can exceed that step's. The rate includes the wait for a molecule, so it can't exceed the collisions, and methods that all reach that limit may still differ on the barrier. Tunnelling, other conformers and a weakly bound molecule's free gliding are left out, so the spread isn't the whole error. These are single steps on an ideal face, and not rates of growth.", "celsius": [150, 250, 350, 450], "gas_pressure_Pa": 10, "log10_collisions_with_a_site_per_second": [4.4, 4.3, 4.3, 4.3], "the_whole_molecule": {"vibrations": "calculated", "entropy_of_adsorption_J_per_mol_K_at_250_C_and_1_bar": -138, "desorption": {"log10_rate_constant_per_second": {"r²SCAN+rVV10": ["at once", "at once", "at once", "at once"], "rev-vdW-DF2": ["at once", "at once", "at once", "at once"], "optB88-vdW": [12.3, 12.9, "at once", "at once"], "HSE06-D3(BJ)": [12.4, 13.0, "at once", "at once"], "ωB97M-V": [12.8, "at once", "at once", "at once"]}}, "log10_share_of_sites_taken_if_it_did_not_react": {"r²SCAN+rVV10": [-9.2, -9.6, -9.8, -10.0], "rev-vdW-DF2": [-9.2, -9.6, -9.8, -10.0], "optB88-vdW": [-8.0, -8.6, -9.0, -9.3], "HSE06-D3(BJ)": [-8.0, -8.6, -9.0, -9.3], "ωB97M-V": [-8.4, -8.9, -9.3, -9.5], "spread": [1.2, 1.0, 0.8, 0.7]}}, "reactions": [{"equation": "Si–H* + BCl₃ → Si–Cl* + BHCl₂", "vibrations": "calculated", "over_its_transition_state_from_the_bound_molecule": {"log10_prefactor_per_second_at_250_C": 11.6, "arrhenius_activation_energy_eV_at_250_C": {"r²SCAN+rVV10": 0.63, "rev-vdW-DF2": 0.56, "optB88-vdW": 0.58, "HSE06-D3(BJ)": 0.56, "ωB97M-V": 0.7}, "log10_rate_constant_per_second": {"r²SCAN+rVV10": [4.1, 5.5, 6.5, 7.2], "rev-vdW-DF2": [5.0, 6.2, 7.1, 7.7], "optB88-vdW": [4.7, 6.0, 6.9, 7.5], "HSE06-D3(BJ)": [4.9, 6.2, 7.1, 7.7], "ωB97M-V": [3.3, 4.9, 5.9, 6.7], "spread": [1.7, 1.3, 1.2, 1.0]}}, "log10_reverse_rate_constant_per_second": {"r²SCAN+rVV10": [4.2, 5.7, 6.6, 7.3], "rev-vdW-DF2": [5.2, 6.4, 7.3, 7.9], "optB88-vdW": [4.5, 5.9, 6.8, 7.5], "HSE06-D3(BJ)": [4.4, 5.8, 6.7, 7.4], "ωB97M-V": [2.8, 4.5, 5.6, 6.5], "spread": [2.4, 1.9, 1.7, 1.4]}, "desorption_of_its_by_product": "at once", "log10_chance_that_a_colliding_molecule_reacts_before_it_leaves": {"r²SCAN+rVV10": [-9.4, -8.4, -7.6, -7.0], "rev-vdW-DF2": [-8.6, -7.7, -7.0, -6.5], "optB88-vdW": [-7.6, -6.9, -6.4, -6.0], "HSE06-D3(BJ)": [-7.5, -6.8, -6.3, -5.9], "ωB97M-V": [-9.5, -8.4, -7.6, -7.1], "spread": [2.0, 1.6, 1.3, 1.2]}, "log10_rate_per_site_per_second_if_it_were_the_only_reaction": {"r²SCAN+rVV10": [-5.1, -4.0, -3.3, -2.8], "rev-vdW-DF2": [-4.2, -3.3, -2.7, -2.3], "optB88-vdW": [-3.3, -2.6, -2.1, -1.7], "HSE06-D3(BJ)": [-3.1, -2.4, -2.0, -1.6], "ωB97M-V": [-5.1, -4.1, -3.3, -2.8], "spread": [2.0, 1.7, 1.3, 1.2]}}, {"equation": "BCl₃ → BCl₂* + Cl*", "vibrations": "calculated and estimated", "over_its_transition_state_from_the_bound_molecule": {"log10_prefactor_per_second_at_250_C": 11.6, "log10_rate_constant_per_second": {"r²SCAN+rVV10": [-11.2, -6.9, -3.9, -1.8], "rev-vdW-DF2": [-9.1, -5.1, -2.4, -0.5], "optB88-vdW": [-9.4, -5.4, -2.7, -0.7], "HSE06-D3(BJ)": [-10.3, -6.1, -3.3, -1.2], "ωB97M-V": [-12.5, -7.9, -4.8, -2.5], "spread": [3.4, 2.8, 2.4, 2.0]}}, "log10_rate_per_site_per_second_if_it_were_the_only_reaction": {"r²SCAN+rVV10": [-20.4, -16.4, -13.7, -12.1], "rev-vdW-DF2": [-18.2, -14.7, -12.4, -11.9], "optB88-vdW": [-17.3, -14.0, -11.7, -10.8], "HSE06-D3(BJ)": [-18.3, -14.8, -12.3, -11.1], "ωB97M-V": [-20.9, -16.8, -14.1, -12.1], "spread": [3.6, 2.8, 2.4, 1.3]}}, {"equation": "BCl₃ → BCl₂* + Cl*, opening one of the face's Si–Si bonds", "vibrations": "calculated and estimated", "over_its_transition_state_from_the_bound_molecule": {"log10_prefactor_per_second_at_250_C": 11.6, "log10_rate_constant_per_second": {"r²SCAN+rVV10": [-11.2, -6.9, -3.9, -1.8], "rev-vdW-DF2": [-9.1, -5.2, -2.5, -0.5], "optB88-vdW": [-9.4, -5.4, -2.7, -0.7], "HSE06-D3(BJ)": [-10.4, -6.2, -3.3, -1.3], "ωB97M-V": [-12.5, -7.9, -4.8, -2.5], "spread": [3.4, 2.7, 2.3, 2.0]}}, "log10_rate_per_site_per_second_if_it_were_the_only_reaction": {"r²SCAN+rVV10": [-20.4, -16.5, -13.8, -12.1], "rev-vdW-DF2": [-18.3, -14.7, -12.4, -11.9], "optB88-vdW": [-17.4, -14.0, -11.7, -10.8], "HSE06-D3(BJ)": [-18.4, -14.8, -12.4, -11.2], "ωB97M-V": [-20.9, -16.9, -14.1, -12.1], "spread": [3.5, 2.9, 2.4, 1.3]}}]}, "run_times": ["placing of the adsorbate's starts, by geometry alone: 3 s on 4 vCPUs (AMD EPYC).", "relaxations with a learned potential, and not DFT, 2 runs (84 atoms): 1 to 24 s each on one shared H100.", "anneals by molecular dynamics, and relaxations with a learned potential, and not DFT, 4 runs (80 to 84 atoms): 40 to 78 s each on one shared H100.", "search for poses with the learned potential PET-MAD-S 1.6.0 and D3 (84 atoms): 467 s on 16 vCPUs (Intel Xeon).", "r²SCAN+rVV10 relaxation, with the learned potential PET-MAD choosing the steps, 13 runs (80 to 84 atoms): 30 to 209 s each on 16 vCPUs (AMD EPYC, Intel Xeon).", "r²SCAN+rVV10 single point, with a search for lower electronic states, 18 runs (80 to 84 atoms): 46 to 326 s each on 16 vCPUs (AMD EPYC, Intel Xeon).", "r²SCAN+rVV10 relaxation of a molecule in the DFT code, with the learned potential PET-MAD choosing the steps, 2 runs (4 atoms): 22 to 28 s each on 8 vCPUs (Intel Xeon).", "r²SCAN+rVV10 single point of a molecule in the DFT code, with a search for lower electronic states, 2 runs (4 atoms): 29 to 34 s each on 8 vCPUs (Intel Xeon).", "search for the step's paths with the learned potential PET-MAD and D3(BJ), 3 runs (84 atoms): 537 to 1,799 s each on 16 vCPUs (AMD EPYC, Intel Xeon).", "first guesses at the step's saddles with the learned potential PET-MAD and D3(BJ), 3 runs (84 atoms): 105 to 284 s each on 16 vCPUs (AMD EPYC, Intel Xeon).", "searches for saddles and their ends with a learned potential, and not DFT, 9 runs (84 atoms): 4 to 242 s each on one shared H100.", "turning groups about their bonds, with no energies, 3 runs: 2 to 3 s each on 4 vCPUs (AMD EPYC).", "checks of the proposed structures with the learned potential PET-MAD and D3(BJ), 3 runs (84 atoms): 79 to 96 s each on 8 vCPUs (AMD EPYC).", "r²SCAN+rVV10 search for saddles and their ends in the DFT code, with the learned potential PET-MAD choosing the steps, 3 runs (84 atoms): 410 to 1,043 s each on 32 vCPUs (Intel Xeon).", "rev-vdW-DF2 single point, with a search for lower electronic states, 4 runs (80 to 84 atoms): 33 to 132 s each on 16 vCPUs (AMD EPYC, Intel Xeon).", "optB88-vdW single point, with a search for lower electronic states, 4 runs (80 to 84 atoms): 29 to 48 s each on 16 vCPUs (AMD EPYC, Intel Xeon).", "HSE06-D3(BJ) single point, with a search for lower electronic states, 3 runs (84 atoms): 354 to 517 s each on 16 vCPUs (Intel Xeon).", "ωB97M-V single point, with a search for lower electronic states, 3 runs (84 atoms): 2,225 to 3,133 s each on 16 vCPUs (Intel Xeon).", "rev-vdW-DF2 single point of a molecule in the DFT code, with a search for lower electronic states, 2 runs (4 atoms): 16 to 25 s each on 8 vCPUs (AMD EPYC, Intel Xeon).", "optB88-vdW single point of a molecule in the DFT code, with a search for lower electronic states, 2 runs (4 atoms): 16 to 24 s each on 8 vCPUs (AMD EPYC, Intel Xeon).", "HSE06-D3(BJ) single point of a molecule in the DFT code, with a search for lower electronic states, 2 runs (4 atoms): 16 to 29 s each on 8 vCPUs (AMD EPYC, Intel Xeon).", "ωB97M-V single point of a molecule in the DFT code, with a search for lower electronic states, 2 runs (4 atoms): 31 to 38 s each on 8 vCPUs (AMD EPYC).", "HSE06-D3(BJ) single point, with a search for lower electronic states (80 atoms): 22 s on one H200.", "ωB97M-V single point, with a search for lower electronic states (80 atoms): 34 s on one H200.", "rev-vdW-DF2 single points on 3 structures in the DFT code, with a search for lower electronic states, 2 runs (84 atoms): 206 to 244 s each on 16 vCPUs (Intel Xeon).", "optB88-vdW single points on 3 structures in the DFT code, with a search for lower electronic states, 2 runs (84 atoms): 120 to 280 s each on 16 vCPUs (AMD EPYC, Intel Xeon).", "HSE06-D3(BJ) single points on 3 structures in the DFT code, with a search for lower electronic states, 2 runs (84 atoms): 1,015 to 2,190 s each on 16 vCPUs (Intel Xeon).", "ωB97M-V single points on 3 structures in the DFT code, with a search for lower electronic states, 2 runs (84 atoms): 3,185 to 6,143 s each on 16 vCPUs (Intel Xeon).", "rev-vdW-DF2 single points on 4 structures in the DFT code, with a search for lower electronic states (84 atoms): 422 s on 16 vCPUs (Intel Xeon).", "optB88-vdW single points on 4 structures in the DFT code, with a search for lower electronic states (84 atoms): 158 s on 16 vCPUs (AMD EPYC).", "HSE06-D3(BJ) single points on 4 structures in the DFT code, with a search for lower electronic states (84 atoms): 1,434 s on 16 vCPUs (Intel Xeon).", "ωB97M-V single points on 4 structures in the DFT code, with a search for lower electronic states (84 atoms): 8,304 s on 16 vCPUs (Intel Xeon).", "r²SCAN+rVV10 force constants by finite differences in the DFT code, 5 runs (80 to 84 atoms): 83 to 1,028 s each on 16 vCPUs (AMD EPYC, Intel Xeon).", "r²SCAN+rVV10 force constants by finite differences in the DFT code, 2 runs (4 atoms): 56 to 57 s each on 8 vCPUs (AMD EPYC)."]}